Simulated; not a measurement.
{"material": "amorphous Si₅₄Al₃₃Ca₁₃ oxide", "nominal_atomic_percent": {"Al": 12.2, "Ca": 4.81, "O": 63.03, "Si": 19.96}, "how_its_cells_were_made": "The learned potential PET-MAD-S 1.6 cooled 6 melts of about 99 atoms (starting temperature 3800 to 4100 K) at 85 to 90 K/ps, with its pressure corrected to DFT's, to 45% of their starting temperature, and then to 300 K in a few ps. VASP, in r²SCAN+rVV10 without spin, then relaxed each glass's atoms and volume at 0 K. Springs kept the hot anions from pairing. So fast a quench leaves more disorder than a real glass has, and the composition may really crystallise or unmix.", "cells": 6, "density": {"method": "The volume that VASP's r²SCAN+rVV10 gave after the learned potential's quench.", "known_error": "It was 4% from the measured density (root mean square) in 45 oxide glasses and dense films.", "caution": "Some of these results are doubtful; see the notes after them.", "g_per_cm3": 2.51, "notes_on_the_results": {"caution": ["In cell 4, 7.4% of the volume lies over 2.2 Å from any atom, where another cell of this glass has 1%. Such holes can put the density, the conductivity and the dielectric constants far under a dense film's."]}}, "thermal_conductivity": {"method": "Calculated by the harmonic theory of Allen and Feldman, in r²SCAN+rVV10 without spin, by our plane-wave PAW DFT code. That relaxed each cell's atoms again at its volume, to 0.003 eV/Å, and found its force constants by perturbation theory, at 500 eV and Γ. They were interpolated to 4×4×4 wavevectors, with the long-ranged forces of the Born charges. A mode's diffusivity sums its couplings to the others by the heat flux, and we gave that sum's delta function a Gaussian's standard deviation of 1.4 to 1.5 meV, which is four spacings of the lower half of the modes. The modes have Bose–Einstein statistics, and the structure is frozen at every temperature. Anharmonicity, the long free paths of sound waves, any electrons' heat and a film's interfaces are left out.", "known_error": "It usually reads low, and it failed its check on films. For about 55 bulk oxide glasses at room temperature, it gave a median 0.8 of the measured value, and 0.65 to 1.1 for eight in ten. About a quarter of those were measured as diffusivities, which we multiplied by our own heat capacities. For 19 oxide and nitride films the median was 0.8 too, but that range was 0.5 to 1.6, and it predicted the changes between one laboratory's films no better than assuming none. In–Zn and In–Ga–Zn oxides read 0.45 to 0.75, and no oxide of Hf or Zr could be checked. Other temperatures are nearly unchecked, and the cold values can be much lower still, as Si₃N₄'s was at 100 K.", "numerical_tests": "In tests on three to fourteen oxide cells each, other k-points, a higher cutoff or HSE06 moved the value at 300 K by under 2%. Twice the atoms moved Al₂O₃'s by 2%, and SiO₂'s by −1 ± 8%. VASP's force constants, with our own sum, agreed within 3% in two cells.", "at_300_k_w_per_m_k": 0.91, "its_standard_error_over_the_cells": 0.02, "by_cell_at_300_k_w_per_m_k": {"1": 0.882, "2": 0.909, "3": 0.969, "4": 0.821, "5": 0.945, "6": 0.932}, "thermal_diffusivity_at_300_k_mm2_per_s": 0.484, "by_temperature_w_per_m_k": {"100 K": 0.448, "150 K": 0.628, "200 K": 0.753, "250 K": 0.843, "300 K": 0.91, "400 K": 1.0, "500 K": 1.06, "600 K": 1.09}}, "minimum_thermal_conductivity": {"method": "Cahill and Pohl's formula, for comparison, with the speeds of sound from Voigt's averages of VASP's r²SCAN+rVV10 elastic constants. For those a learned potential proposed how the ions follow a strain.", "known_error": "For about 75 oxides and nitrides, the value at 300 K was a median 1.0 times the measured one, and 0.7 to 1.6 for eight in ten. Such cells' Young's moduli average about a fifth under the measured ones, so the speeds are probably a tenth low.", "longitudinal_and_transverse_speeds_km_per_s": [5.88, 3.48], "at_300_k_w_per_m_k": 1.1, "at_high_temperature_w_per_m_k": 1.2}, "thermodynamics": {"method": "Our harmonic sums over the same r²SCAN+rVV10 modes of our DFT code, at constant volume.", "known_error": "They weren't checked against measurements. They leave out anharmonicity, expansion, the glass transition and the configurational entropy.", "heat_capacity_j_per_g_k": {"100 K": 0.271, "150 K": 0.426, "200 K": 0.554, "250 K": 0.66, "300 K": 0.748, "400 K": 0.877, "500 K": 0.963, "600 K": 1.02}, "vibrational_entropy_at_300_k_j_per_k_and_mole_of_atoms": 15.0, "zero_point_energy_mev_per_atom": 95.8}, "vibrations": {"method": "Our sums over the same harmonic r²SCAN+rVV10 modes and Allen–Feldman diffusivities of our DFT code, with the cells pooled. A participation ratio is 1 where all atoms share a mode's energy equally.", "known_error": "They weren't checked against measurements. In four cells of various glasses, VASP's wavenumbers agreed within about 5 cm⁻¹ (root mean square). So small a cell describes the lowest band poorly, and overstates a localised mode's participation ratio.", "columns": ["per cent of the modes", "their mean diffusivity in mm²/s", "per cent of the conductivity at 300 K", "their mean participation ratio at Γ", "per cent of the infrared intensity at Γ, by the Born charges of every cell"], "by_wavenumber_per_cm": {"0 to 100": [5.8, 0.893, 16.8, 0.37, 0.4], "100 to 200": [13.2, 0.674, 28.1, 0.42, 1.8], "200 to 300": [13.5, 0.528, 20.9, 0.45, 3.1], "300 to 400": [13.1, 0.432, 14.8, 0.47, 5.3], "400 to 500": [11.3, 0.331, 8.6, 0.46, 10.3], "500 to 600": [6.7, 0.269, 3.4, 0.34, 4.5], "600 to 700": [6.6, 0.29, 3.0, 0.32, 6.0], "700 to 800": [7.5, 0.229, 2.1, 0.29, 9.7], "800 to 900": [4.6, 0.108, 0.5, 0.12, 8.9], "900 to 1000": [5.3, 0.116, 0.4, 0.11, 17.3], "1000 to 1100": [7.1, 0.196, 0.8, 0.17, 20.8], "1100 to 1200": [4.8, 0.262, 0.5, 0.13, 11.0], "1200 to 1300": [0.6, 0.158, 0.0, 0.04, 0.9]}}, "dielectric_response": {"method": "Perturbation theory in r²SCAN+rVV10 by our DFT code, on a shifted 2×2×2 mesh, with the ions' part from the harmonic modes at Γ. One soft mode can dominate that part in a cell, so these are medians over every cell.", "known_error": "These weren't themselves checked against measurements. In 356 oxide cells both constants were a median 2% above those of a method in VASP, whose static constant erred by about 25% against measured oxides. That one was 1.6 to 1.8 times too high for five of nine films with much La or Zr, and only 0.4 to 0.6 of the four highest measured constants, those of Nb₂O₅, SrTa₂O₆, LaLuO₃ and a bismuth borate.", "electronic_dielectric_constant": 2.37, "static_dielectric_constant": 6.19, "mean_born_charges_e": {"Al": 2.65, "Ca": 2.33, "O": -1.68, "Si": 3.12}}, "run_times": ["r²SCAN+rVV10 relaxation, perturbation theory with a field and Allen–Feldman sums in our DFT code, 6 runs (97 to 100 atoms): 350 to 474 s each on 16 vCPUs (AMD EPYC)."]}